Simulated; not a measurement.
{"formula": "Cs2LiPuAt6", "space_group": "Fm-3m", "property": "Bader charges", "method": {"name": "r²SCAN+rVV10, with Bader's analysis of the density", "program": "our DFT code", "known_error": "In our tests on over 100 crystals, our DFT code's and VASP's mean charges of an element differed by 0.01 e in the median, and by about 0.3 e at most, in perchlorates, where our DFT code's match a calculation with all the electrons."}, "notes": ["A Bader charge is not an oxidation state: in a salt it's usually smaller, and in an alloy it also counts how the atoms share the space.", "Our own script averages the atoms' charges, and gives any maximum of the density on a bond between two like atoms of a non-metal or metalloid to those atoms.", "Electrons between the atoms, as in an electride, count as an atom's unless the density has a maximum there.", "The values leave out spin–orbit coupling.", "The remaining notes are on the crystal's structure and ground state.", "Nearly all the compounds of At from which the hull is built are copies of like elements' compounds, so a missing competing phase is likelier than usual.", "Spin–orbit coupling, left out unless a result names it, is strong in At. In our r²SCAN tests it raised four astatides' formation energies by 0.2 eV per At atom, lowered KAtF₄'s by as much, and narrowed the astatides' gaps by up to 0.9 eV.", "A partly filled 5f shell has several states in r²SCAN, and a calculation can end in one that is up to 0.1 eV per atom above the lowest, with another gap and another ranking of the magnetic orders. In our tests, r²SCAN's volumes for metals with moments on plutonium ran from 6% too small to 10% too large.", "The ground state's moments on plutonium are the spins alone, without the orbital moments that spin–orbit coupling brings. The real moments on plutonium, and their order, may be quite different, and in many such metals they vanish.", "DFT can miss strong correlation in the 5f bands of plutonium, so the real states at the Fermi level may be quite different.", "The ground state's two gaps alone don't show whether spin–orbit coupling has inverted the bands.", "r²SCAN+rVV10 can give a metal moments that are too large, or that the real one lacks, and can choose the wrong order."], "caution": "The crystal's structure or ground state is in some doubt; see the notes after the results.", "structure": {"cell": {"a": 12.3}, "sites": [["Cs", "8c", 0.25, 0.25, 0.25], ["Li", "4a", 0, 0, 0], ["Pu", "4b", 0.5, 0.5, 0.5], ["At", "24e", 0.2439, 0, 0]], "relaxed_in": "r²SCAN+rVV10", "starting_structure": "a guess, made by putting other elements into another crystal's structure, with its cell estimated from like compounds, by learned potentials and a fit to DFT's volumes"}, "values": {"mean_charges_e": {"Cs": 0.85, "Li": 0.9, "Pu": 1.64, "At": -0.7}, "mean_basin_volumes_Å3": {"Cs": 44.7, "Li": 4.2, "Pu": 23.3, "At": 57.9}}, "ground_state": {"method": "r²SCAN+rVV10", "program": "our DFT code", "energy_above_hull_meV_per_atom": 37, "magnetic_order": "ferromagnetic", "kind_of_order_is_decided_in_this_method": false}, "notes_on_the_results": {"notes": ["The remaining notes are on the crystal's structure and ground state.", "The magnetic order is undecided, since an order that lay near or below parallel spins in rougher runs has no final run on this structure.", "A distortion to a lower symmetry strains the crystal by up to 1.2% and shifts atoms by up to 0.02 Å, which is averaged out in the structure that is given."]}, "run_times": {"this_property": ["Our DFT code, r²SCAN+rVV10 single point with Bader charges (20 atoms, 108 k-points, spin-polarised): 5.2 min on 16 vCPUs (Intel Xeon)."]}}